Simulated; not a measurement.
{"formula": "CaAl2O(BO3)2", "space_group": "R-3c", "property": "vacancy", "of": {"defect": "Al vacancy", "charge": 0}, "method": {"name": "r²SCAN supercell, relaxed in a fixed cell", "program": "dft", "known_error": "In 25 pure metals the vacancy's energy was 0.3 eV from the measured one on average and up to 1.1 eV off, and five vacancies other than O's in compounds with a gap were 0.2 to 1.1 eV too low; no alloy or metallic compound was checked, and of magnetic compounds only two oxides, whose O vacancies were 0.3 and 0.9 eV too high."}, "notes": ["It is in a supercell of 96 atoms that repeats every 9.6 Å.", "In the compound the chemical potential of Al is at most its element's, and wherever it is lower, the vacancy costs less by as much.", "Only the neutral defect was calculated, though in a crystal with a gap a charged one may cost less.", "The remaining notes are on the crystal's structure and ground state.", "The gap in r²SCAN is typically 20 to 30% too narrow, by our tests."], "caution": "Some of these results are doubtful; see the notes after them.", "structure": {"cell": {"a": 4.821, "c": 46.675}, "sites": [["Ca", "6b", 0, 0, 0], ["Al", "12c", 0, 0, 0.2141], ["B", "12c", 0, 0, 0.1343], ["O", "6a", 0, 0, 0.25], ["O", "36f", 0.0316, 0.4032, 0.0314]], "relaxed_in": "r²SCAN", "starting_structure": "a calculated one from the Materials Project"}, "values": {"formation_energy_with_its_atom_put_in_its_element_eV": 12.38, "the_same_with_no_atom_moved_eV": 14.17, "element_as": "fcc Al (space group Fm-3m)", "change_of_net_moment_muB": 1.0}, "ground_state": {"method": "r²SCAN", "program": "dft", "energy_above_hull_meV_per_atom": 20, "magnetic_order": "none"}, "notes_on_the_results": {"notes": ["Relaxing moves the nearest atoms: 4 O by 0.03 to 0.48 Å outwards. That counts only the distance from the site, and the whole move is up to 1.61 Å. The distances that shorten by 0.4 Å or more, to under 3.6 Å, are 1 Ca–O from 3.30 to 2.47 Å, 1 O–O from 2.91 to 1.45 Å, 1 Ca–O from 3.30 to 2.72 Å, 1 Al–O from 4.41 to 2.73 Å, 1 B–O from 3.66 to 2.40 Å, 1 Al–O from 3.93 to 3.39 Å and 7 more, which may include new bonds. Further out, 1 B and 1 O move by 0.7 Å.", "The crystal's gap in r²SCAN is 5.46 eV, and the vacancy leaves 2.0 electrons in it, about 0.8 eV above the valence band, and 1.0 empty states in it, about 1.0 eV above the valence band. Further filled levels lie up to about 0.2 eV above the valence band.", "Many real oxides, nitrides and halides trap a hole on one or two anions beside a cation's vacancy, and a functional without exact exchange tends to spread it. So such a vacancy's empty levels may lie much deeper in the gap, and nothing here shows that it is a shallow acceptor.", "A learned potential (PET-OMat) gave DFT its first guess. It also pushed the atoms around this vacancy to look for other minima, and the lowest that it reached in that way led DFT to a higher form. Four further starting structures for DFT had a new bond between two of the vacancy's anions, or one anion moved into the empty site. One of the first kind gave the lowest form. Also relaxed: the same site from a pushed guess, 0.12 eV higher (its largest move is O's 1.70 Å, its shortest new contact is O–O at 1.41 Å and its highest filled level lies about 0.8 eV above the valence band); the same site from the undistorted crystal, 1.23 eV higher (its largest move is O's 0.78 Å, its shortest new contact is Ca–O at 2.46 Å and its highest filled level lies about 0.3 eV above the valence band); the same site from a starting structure with bonded anions, 2.62 eV higher (its largest move is O's 1.03 Å, its shortest new contact is O–O at 1.53 Å and its highest filled level lies about 0.6 eV above the valence band)."]}, "run_times": {"this_property": ["The learned potential PET-OMat, relaxations of a supercell with a vacancy (95 atoms, 1 defect position): 2.4 min on 16 vCPUs (AMD EPYC).", "r²SCAN relaxation in a fixed cell, 14 runs (4 k-points): from 20 s (95 atoms, 8 steps) to 2.6 min (95 atoms, spin-polarised, 13 steps) on 16 vCPUs, summing to 18 min.", "r²SCAN single point, 15 runs (95 atoms, spin-polarised): from 15 s (4 k-points) to 2.5 min (16 k-points) on 16 vCPUs, summing to 15 min.", "r²SCAN single point, 2 runs (24 atoms): 9 s (16 k-points) and 17 s (64 k-points) on 4 vCPUs.", "Together these used 9.4 vCPU-hours.", "Its runs, timed or not, include those on the perfect crystal, but not any shared ones behind its element's energy."]}}